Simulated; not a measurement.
{"series": "A free film of polar orthorhombic (Pca2₁) ZrO2 with (101) faces, 8 layers of cations thick, with 1 × (OH⁻ added on the polarisation's positive face and H⁺ added on its negative one) in the cell", "what_changes": "the strain", "about": "These values are gathered from the members' own records, and the series may have further members that aren't given here. A pair of members is compared in the methods that have both. The methods disagree on it if two put it in opposite orders, each by more than any stated margin, and it's otherwise too close to tell if one is within that margin. Signs are counted likewise. A percentage is null where the mean size is within the margin. Agreement between methods doesn't show that they're right.", "quantities": [{"quantity": "the mean surface energy of its two faces, against free H2O at 0 K, in J/m²", "methods_and_checks": ["Single points, in VASP unless another code is named, on r²SCAN+rVV10 structures that the learned potential PET-MAD searched, at 0 K with static nuclei. One-shot HSE06 is HSE06's energy and levels on r²SCAN+rVV10's orbitals, without self-consistency. It hasn't been checked against measurements. A search with twice the effort, from another seed, found a lower form, by over 0.02 J/m², in 3 of 34 films with an ending or moved ions that keep their phase. The largest gain was 0.09 J/m², or 8% of their mean surface energy. The records give the forms so found, but a film with no such start may have missed as much."], "members": [{"member": "at -3% biaxial strain", "r²SCAN+rVV10": 1.287, "r²SCAN": 1.084, "PBEsol": 1.03, "LDA": 1.194, "one-shot HSE06": 1.044, "HSE06": 1.042}, {"member": "at -1.5% biaxial strain", "note": "The bare film that its change counts from is only metastable, 0.17 J/m² over one that has left the phase, in r²SCAN+rVV10.", "r²SCAN+rVV10": 1.348, "r²SCAN": 1.149, "PBEsol": 1.093, "LDA": 1.256, "one-shot HSE06": 1.106, "HSE06": 1.104}, {"member": "at its crystal's own lattice", "note": "The bare film that its change counts from is only metastable, 0.24 J/m² over one that has left the phase, in r²SCAN+rVV10.", "r²SCAN+rVV10": 1.398, "r²SCAN": 1.201, "PBEsol": 1.144, "LDA": 1.307, "one-shot HSE06": 1.155, "HSE06": 1.154}, {"member": "at +1.5% biaxial strain", "note": "The bare film that its change counts from is only metastable, 0.24 J/m² over one that has left the phase, in r²SCAN+rVV10.", "r²SCAN+rVV10": 1.423, "r²SCAN": 1.217, "PBEsol": 1.129, "LDA": 1.277, "one-shot HSE06": 1.123, "HSE06": 1.121}, {"member": "at +3% biaxial strain", "note": "The bare film that its change counts from is only metastable, 0.12 J/m² over one that has left the phase, in r²SCAN+rVV10.", "r²SCAN+rVV10": 1.382, "r²SCAN": 1.182, "PBEsol": 1.097, "LDA": 1.245, "one-shot HSE06": 1.094, "HSE06": 1.092}, {"member": "with its lattice free", "r²SCAN+rVV10": 1.319, "r²SCAN": 1.137, "PBEsol": 1.051, "LDA": 1.17, "one-shot HSE06": 1.07, "HSE06": 1.069}], "agreement": {"margin": 0.02, "all methods": {"on_each_member's_sign": {"agree": 6, "disagree": 0}, "on_each_pair's_order": {"agree": 9, "disagree": 2, "too_close_to_tell": 4}}, "r²SCAN against r²SCAN+rVV10": {"on_each_member's_sign": {"agree": 6, "disagree": 0}, "on_each_pair's_order": {"agree": 12, "disagree": 0, "too_close_to_tell": 3}, "mean_difference": -0.198, "mean_absolute_difference_as_percent_of_the_mean_size": 14.6, "mean_absolute_difference_in_changes_between_members_as_percent_of_their_mean_size": 14.6}, "PBEsol against r²SCAN+rVV10": {"on_each_member's_sign": {"agree": 6, "disagree": 0}, "on_each_pair's_order": {"agree": 12, "disagree": 0, "too_close_to_tell": 3}, "mean_difference": -0.269, "mean_absolute_difference_as_percent_of_the_mean_size": 19.8, "mean_absolute_difference_in_changes_between_members_as_percent_of_their_mean_size": 31.7}, "LDA against r²SCAN+rVV10": {"on_each_member's_sign": {"agree": 6, "disagree": 0}, "on_each_pair's_order": {"agree": 11, "disagree": 2, "too_close_to_tell": 2}, "mean_difference": -0.118, "mean_absolute_difference_as_percent_of_the_mean_size": 8.7, "mean_absolute_difference_in_changes_between_members_as_percent_of_their_mean_size": 52.2}, "one-shot HSE06 against r²SCAN+rVV10": {"on_each_member's_sign": {"agree": 6, "disagree": 0}, "on_each_pair's_order": {"agree": 11, "disagree": 1, "too_close_to_tell": 3}, "mean_difference": -0.261, "mean_absolute_difference_as_percent_of_the_mean_size": 19.2, "mean_absolute_difference_in_changes_between_members_as_percent_of_their_mean_size": 45.3}, "HSE06 against r²SCAN+rVV10": {"on_each_member's_sign": {"agree": 6, "disagree": 0}, "on_each_pair's_order": {"agree": 11, "disagree": 1, "too_close_to_tell": 3}, "mean_difference": -0.262, "mean_absolute_difference_as_percent_of_the_mean_size": 19.3, "mean_absolute_difference_in_changes_between_members_as_percent_of_their_mean_size": 45.5}}}, {"quantity": "the film's energy over the compound's usual crystal, against free H2O at 0 K, in meV per cation", "methods_and_checks": ["Single points, in VASP unless another code is named, on r²SCAN+rVV10 structures that the learned potential PET-MAD searched, at 0 K with static nuclei. One-shot HSE06 is HSE06's energy and levels on r²SCAN+rVV10's orbitals, without self-consistency. It hasn't been checked against measurements. A search with twice the effort, from another seed, found a lower form, by over 0.02 J/m², in 3 of 34 films with an ending or moved ions that keep their phase. The largest gain was 0.09 J/m², or 8% of their mean surface energy. The records give the forms so found, but a film with no such start may have missed as much."], "members": [{"member": "at -3% biaxial strain", "r²SCAN+rVV10": 462.2, "r²SCAN": 432.7, "PBEsol": 393.7, "LDA": 394.0, "one-shot HSE06": 418.3, "HSE06": 418.5}, {"member": "at -1.5% biaxial strain", "note": "The bare film that its change counts from is only metastable, 0.17 J/m² over one that has left the phase, in r²SCAN+rVV10.", "r²SCAN+rVV10": 431.8, "r²SCAN": 396.4, "PBEsol": 370.8, "LDA": 388.2, "one-shot HSE06": 388.7, "HSE06": 388.7}, {"member": "at its crystal's own lattice", "note": "The bare film that its change counts from is only metastable, 0.24 J/m² over one that has left the phase, in r²SCAN+rVV10.", "r²SCAN+rVV10": 439.1, "r²SCAN": 397.3, "PBEsol": 383.1, "LDA": 418.2, "one-shot HSE06": 396.5, "HSE06": 396.5}, {"member": "at +1.5% biaxial strain", "note": "The bare film that its change counts from is only metastable, 0.24 J/m² over one that has left the phase, in r²SCAN+rVV10.", "r²SCAN+rVV10": 475.7, "r²SCAN": 424.0, "PBEsol": 410.0, "LDA": 458.2, "one-shot HSE06": 416.3, "HSE06": 415.6}, {"member": "at +3% biaxial strain", "note": "The bare film that its change counts from is only metastable, 0.12 J/m² over one that has left the phase, in r²SCAN+rVV10.", "r²SCAN+rVV10": 521.4, "r²SCAN": 463.9, "PBEsol": 457.3, "LDA": 522.2, "one-shot HSE06": 462.1, "HSE06": 461.2}, {"member": "with its lattice free", "r²SCAN+rVV10": 416.4, "r²SCAN": 378.8, "PBEsol": 356.4, "LDA": 378.7, "one-shot HSE06": 372.0, "HSE06": 371.9}], "agreement": {"margin": 3.0, "all methods": {"on_each_member's_sign": {"agree": 6, "disagree": 0}, "on_each_pair's_order": {"agree": 12, "disagree": 2, "too_close_to_tell": 1}}, "r²SCAN against r²SCAN+rVV10": {"on_each_member's_sign": {"agree": 6, "disagree": 0}, "on_each_pair's_order": {"agree": 13, "disagree": 1, "too_close_to_tell": 1}, "mean_difference": -42.2, "mean_absolute_difference_as_percent_of_the_mean_size": 9.2, "mean_absolute_difference_in_changes_between_members_as_percent_of_their_mean_size": 28.4}, "PBEsol against r²SCAN+rVV10": {"on_each_member's_sign": {"agree": 6, "disagree": 0}, "on_each_pair's_order": {"agree": 15, "disagree": 0}, "mean_difference": -62.5, "mean_absolute_difference_as_percent_of_the_mean_size": 13.7, "mean_absolute_difference_in_changes_between_members_as_percent_of_their_mean_size": 12.2}, "LDA against r²SCAN+rVV10": {"on_each_member's_sign": {"agree": 6, "disagree": 0}, "on_each_pair's_order": {"agree": 14, "disagree": 1}, "mean_difference": -31.2, "mean_absolute_difference_as_percent_of_the_mean_size": 6.9, "mean_absolute_difference_in_changes_between_members_as_percent_of_their_mean_size": 64.7}, "one-shot HSE06 against r²SCAN+rVV10": {"on_each_member's_sign": {"agree": 6, "disagree": 0}, "on_each_pair's_order": {"agree": 14, "disagree": 0, "too_close_to_tell": 1}, "mean_difference": -48.8, "mean_absolute_difference_as_percent_of_the_mean_size": 10.7, "mean_absolute_difference_in_changes_between_members_as_percent_of_their_mean_size": 19.6}, "HSE06 against r²SCAN+rVV10": {"on_each_member's_sign": {"agree": 6, "disagree": 0}, "on_each_pair's_order": {"agree": 14, "disagree": 0, "too_close_to_tell": 1}, "mean_difference": -49.0, "mean_absolute_difference_as_percent_of_the_mean_size": 10.7, "mean_absolute_difference_in_changes_between_members_as_percent_of_their_mean_size": 20.6}}}, {"quantity": "the film's gap, in eV", "methods_and_checks": ["Single points, in VASP unless another code is named, on r²SCAN+rVV10 structures that the learned potential PET-MAD searched, at 0 K with static nuclei. One-shot HSE06 is HSE06's energy and levels on r²SCAN+rVV10's orbitals, without self-consistency. The crystals' ionisation energies in HSE06, one-shot or self-consistent, against 9 from photoemission on oxides and GaN: 7% off on average (our mark is 10%), and 3 are too large in size; the changes between them are 71% off (mark 50%), and 24 of 27 go the right way. This missed our marks. A search with twice the effort, from another seed, found a lower form, by over 0.02 J/m², in 3 of 34 films with an ending or moved ions that keep their phase. The largest gain was 0.09 J/m², or 8% of their mean surface energy. The records give the forms so found, but a film with no such start may have missed as much. With hydrogen on the faces, the levels depend on which of several nearly tied arrangements is lowest. In 33 of our first 94 watered films with several forms, those within 0.1 eV of each other differed by over 0.5 eV in the vacuum's step, and by up to 1.9 eV, or 30% of an ionisation energy. One-shot gaps are wider than self-consistent ones by 10% in TiO2, 32% in CeO2, and within 5% of them in our other compounds that had both."], "members": [{"member": "at -3% biaxial strain", "r²SCAN+rVV10": 3.86, "one-shot HSE06": 5.04, "HSE06": 4.99}, {"member": "at -1.5% biaxial strain", "note": "The bare film that its change counts from is only metastable, 0.17 J/m² over one that has left the phase, in r²SCAN+rVV10.", "r²SCAN+rVV10": 4.0, "one-shot HSE06": 5.19, "HSE06": 5.13}, {"member": "at its crystal's own lattice", "note": "The bare film that its change counts from is only metastable, 0.24 J/m² over one that has left the phase, in r²SCAN+rVV10.", "r²SCAN+rVV10": 4.11, "one-shot HSE06": 5.3, "HSE06": 5.17}, {"member": "at +1.5% biaxial strain", "note": "The bare film that its change counts from is only metastable, 0.24 J/m² over one that has left the phase, in r²SCAN+rVV10.", "r²SCAN+rVV10": 3.49, "one-shot HSE06": 4.68, "HSE06": 4.43}, {"member": "at +3% biaxial strain", "note": "The bare film that its change counts from is only metastable, 0.12 J/m² over one that has left the phase, in r²SCAN+rVV10.", "r²SCAN+rVV10": 3.49, "one-shot HSE06": 4.68, "HSE06": 4.43}, {"member": "with its lattice free", "r²SCAN+rVV10": 4.15, "one-shot HSE06": 5.35, "HSE06": 5.26}], "agreement": {"margin": 0.05, "all methods": {"on_each_member's_sign": {"agree": 6, "disagree": 0}, "on_each_pair's_order": {"agree": 12, "disagree": 0, "too_close_to_tell": 3}}, "one-shot HSE06 against r²SCAN+rVV10": {"on_each_member's_sign": {"agree": 6, "disagree": 0}, "on_each_pair's_order": {"agree": 13, "disagree": 0, "too_close_to_tell": 2}, "mean_difference": 1.19, "mean_absolute_difference_as_percent_of_the_mean_size": 30.9, "mean_absolute_difference_in_changes_between_members_as_percent_of_their_mean_size": 1.9}, "HSE06 against r²SCAN+rVV10": {"on_each_member's_sign": {"agree": 6, "disagree": 0}, "on_each_pair's_order": {"agree": 12, "disagree": 0, "too_close_to_tell": 3}, "mean_difference": 1.05, "mean_absolute_difference_as_percent_of_the_mean_size": 27.3, "mean_absolute_difference_in_changes_between_members_as_percent_of_their_mean_size": 29.6}}}, {"quantity": "the crystal's ionisation energy through the film's faces, as their mean, in eV", "methods_and_checks": ["Single points, in VASP unless another code is named, on r²SCAN+rVV10 structures that the learned potential PET-MAD searched, at 0 K with static nuclei. One-shot HSE06 is HSE06's energy and levels on r²SCAN+rVV10's orbitals, without self-consistency. The crystals' ionisation energies in HSE06, one-shot or self-consistent, against 9 from photoemission on oxides and GaN: 7% off on average (our mark is 10%), and 3 are too large in size; the changes between them are 71% off (mark 50%), and 24 of 27 go the right way. This missed our marks. A search with twice the effort, from another seed, found a lower form, by over 0.02 J/m², in 3 of 34 films with an ending or moved ions that keep their phase. The largest gain was 0.09 J/m², or 8% of their mean surface energy. The records give the forms so found, but a film with no such start may have missed as much. With hydrogen on the faces, the levels depend on which of several nearly tied arrangements is lowest. In 33 of our first 94 watered films with several forms, those within 0.1 eV of each other differed by over 0.5 eV in the vacuum's step, and by up to 1.9 eV, or 30% of an ionisation energy. One-shot gaps are wider than self-consistent ones by 10% in TiO2, 32% in CeO2, and within 5% of them in our other compounds that had both."], "members": [{"member": "at -3% biaxial strain", "r²SCAN+rVV10": 6.36, "one-shot HSE06": 7.11, "HSE06": 7.03}, {"member": "at -1.5% biaxial strain", "note": "The bare film that its change counts from is only metastable, 0.17 J/m² over one that has left the phase, in r²SCAN+rVV10.", "r²SCAN+rVV10": 6.27, "one-shot HSE06": 7.02, "HSE06": 6.94}, {"member": "at its crystal's own lattice", "note": "The bare film that its change counts from is only metastable, 0.24 J/m² over one that has left the phase, in r²SCAN+rVV10.", "r²SCAN+rVV10": 6.21, "one-shot HSE06": 6.96, "HSE06": 6.88}, {"member": "at +1.5% biaxial strain", "note": "The bare film that its change counts from is only metastable, 0.24 J/m² over one that has left the phase, in r²SCAN+rVV10.", "r²SCAN+rVV10": 6.7, "one-shot HSE06": 7.44, "HSE06": 7.42}, {"member": "at +3% biaxial strain", "note": "The bare film that its change counts from is only metastable, 0.12 J/m² over one that has left the phase, in r²SCAN+rVV10.", "r²SCAN+rVV10": 6.66, "one-shot HSE06": 7.4, "HSE06": 7.38}, {"member": "with its lattice free", "r²SCAN+rVV10": 6.24, "one-shot HSE06": 6.98, "HSE06": 6.9}], "agreement": {"margin": 0.05, "all methods": {"on_each_member's_sign": {"agree": 6, "disagree": 0}, "on_each_pair's_order": {"agree": 12, "disagree": 0, "too_close_to_tell": 3}}, "one-shot HSE06 against r²SCAN+rVV10": {"on_each_member's_sign": {"agree": 6, "disagree": 0}, "on_each_pair's_order": {"agree": 12, "disagree": 0, "too_close_to_tell": 3}, "mean_difference": 0.745, "mean_absolute_difference_as_percent_of_the_mean_size": 11.6, "mean_absolute_difference_in_changes_between_members_as_percent_of_their_mean_size": 2.4}, "HSE06 against r²SCAN+rVV10": {"on_each_member's_sign": {"agree": 6, "disagree": 0}, "on_each_pair's_order": {"agree": 12, "disagree": 0, "too_close_to_tell": 3}, "mean_difference": 0.685, "mean_absolute_difference_as_percent_of_the_mean_size": 10.7, "mean_absolute_difference_in_changes_between_members_as_percent_of_their_mean_size": 11.8}}}, {"quantity": "the mean surface stress, in N/m", "methods_and_checks": ["Single points, in VASP unless another code is named, on r²SCAN+rVV10 structures that the learned potential PET-MAD searched, at 0 K with static nuclei. One-shot HSE06 is HSE06's energy and levels on r²SCAN+rVV10's orbitals, without self-consistency. It hasn't been checked against measurements. A search with twice the effort, from another seed, found a lower form, by over 0.02 J/m², in 3 of 34 films with an ending or moved ions that keep their phase. The largest gain was 0.09 J/m², or 8% of their mean surface energy. The records give the forms so found, but a film with no such start may have missed as much."], "members": [{"member": "at -3% biaxial strain", "r²SCAN+rVV10": 3.51}, {"member": "at -1.5% biaxial strain", "note": "The bare film that its change counts from is only metastable, 0.17 J/m² over one that has left the phase, in r²SCAN+rVV10.", "r²SCAN+rVV10": 3.18}, {"member": "at its crystal's own lattice", "note": "The bare film that its change counts from is only metastable, 0.24 J/m² over one that has left the phase, in r²SCAN+rVV10.", "r²SCAN+rVV10": 2.88}, {"member": "at +1.5% biaxial strain", "note": "The bare film that its change counts from is only metastable, 0.24 J/m² over one that has left the phase, in r²SCAN+rVV10.", "r²SCAN+rVV10": -0.07}, {"member": "at +3% biaxial strain", "note": "The bare film that its change counts from is only metastable, 0.12 J/m² over one that has left the phase, in r²SCAN+rVV10.", "r²SCAN+rVV10": 0.27}]}, {"quantity": "the vacuum's level beside the polarisation's negative face, over that beside its positive one, in eV", "methods_and_checks": ["Single points, in VASP unless another code is named, on r²SCAN+rVV10 structures that the learned potential PET-MAD searched, at 0 K with static nuclei. One-shot HSE06 is HSE06's energy and levels on r²SCAN+rVV10's orbitals, without self-consistency. It hasn't been checked against measurements. A search with twice the effort, from another seed, found a lower form, by over 0.02 J/m², in 3 of 34 films with an ending or moved ions that keep their phase. The largest gain was 0.09 J/m², or 8% of their mean surface energy. The records give the forms so found, but a film with no such start may have missed as much. With hydrogen on the faces, the levels depend on which of several nearly tied arrangements is lowest. In 33 of our first 94 watered films with several forms, those within 0.1 eV of each other differed by over 0.5 eV in the vacuum's step, and by up to 1.9 eV, or 30% of an ionisation energy."], "members": [{"member": "at -3% biaxial strain", "r²SCAN+rVV10": 0.07, "r²SCAN": 0.06, "PBEsol": 0.08, "LDA": 0.11}, {"member": "at -1.5% biaxial strain", "note": "The bare film that its change counts from is only metastable, 0.17 J/m² over one that has left the phase, in r²SCAN+rVV10.", "r²SCAN+rVV10": 0.03, "r²SCAN": 0.02, "PBEsol": 0.05, "LDA": 0.08}, {"member": "at its crystal's own lattice", "note": "The bare film that its change counts from is only metastable, 0.24 J/m² over one that has left the phase, in r²SCAN+rVV10.", "r²SCAN+rVV10": -0.05, "r²SCAN": -0.06, "PBEsol": -0.02, "LDA": 0.0}, {"member": "at +1.5% biaxial strain", "note": "The bare film that its change counts from is only metastable, 0.24 J/m² over one that has left the phase, in r²SCAN+rVV10.", "r²SCAN+rVV10": -1.44, "r²SCAN": -1.47, "PBEsol": -1.27, "LDA": -1.24}, {"member": "at +3% biaxial strain", "note": "The bare film that its change counts from is only metastable, 0.12 J/m² over one that has left the phase, in r²SCAN+rVV10.", "r²SCAN+rVV10": -1.55, "r²SCAN": -1.57, "PBEsol": -1.38, "LDA": -1.36}, {"member": "with its lattice free", "r²SCAN+rVV10": 0.09, "r²SCAN": 0.08, "PBEsol": 0.09, "LDA": 0.12}], "agreement": {"margin": 0.05, "all methods": {"on_each_member's_sign": {"agree": 4, "disagree": 0, "too_close_to_tell": 2}, "on_each_pair's_order": {"agree": 12, "disagree": 0, "too_close_to_tell": 3}}, "r²SCAN against r²SCAN+rVV10": {"on_each_member's_sign": {"agree": 4, "disagree": 0, "too_close_to_tell": 2}, "on_each_pair's_order": {"agree": 13, "disagree": 0, "too_close_to_tell": 2}, "mean_difference": -0.015, "mean_absolute_difference_as_percent_of_the_mean_size": 2.8, "mean_absolute_difference_in_changes_between_members_as_percent_of_their_mean_size": 1.0}, "PBEsol against r²SCAN+rVV10": {"on_each_member's_sign": {"agree": 4, "disagree": 0, "too_close_to_tell": 2}, "on_each_pair's_order": {"agree": 12, "disagree": 0, "too_close_to_tell": 3}, "mean_difference": 0.0667, "mean_absolute_difference_as_percent_of_the_mean_size": 12.4, "mean_absolute_difference_in_changes_between_members_as_percent_of_their_mean_size": 10.5}, "LDA against r²SCAN+rVV10": {"on_each_member's_sign": {"agree": 4, "disagree": 0, "too_close_to_tell": 2}, "on_each_pair's_order": {"agree": 12, "disagree": 0, "too_close_to_tell": 3}, "mean_difference": 0.0933, "mean_absolute_difference_as_percent_of_the_mean_size": 17.3, "mean_absolute_difference_in_changes_between_members_as_percent_of_their_mean_size": 10.1}}}, {"quantity": "the polar shift in the film's middle, as a percentage of the crystal's", "methods_and_checks": ["Single points, in VASP unless another code is named, on r²SCAN+rVV10 structures that the learned potential PET-MAD searched, at 0 K with static nuclei. One-shot HSE06 is HSE06's energy and levels on r²SCAN+rVV10's orbitals, without self-consistency. It hasn't been checked against measurements. A search with twice the effort, from another seed, found a lower form, by over 0.02 J/m², in 3 of 34 films with an ending or moved ions that keep their phase. The largest gain was 0.09 J/m², or 8% of their mean surface energy. The records give the forms so found, but a film with no such start may have missed as much. With hydrogen on the faces, the levels depend on which of several nearly tied arrangements is lowest. In 33 of our first 94 watered films with several forms, those within 0.1 eV of each other differed by over 0.5 eV in the vacuum's step, and by up to 1.9 eV, or 30% of an ionisation energy."], "members": [{"member": "at -3% biaxial strain", "r²SCAN+rVV10": 111.0}, {"member": "at -1.5% biaxial strain", "note": "The bare film that its change counts from is only metastable, 0.17 J/m² over one that has left the phase, in r²SCAN+rVV10.", "r²SCAN+rVV10": 112.0}, {"member": "at its crystal's own lattice", "note": "The bare film that its change counts from is only metastable, 0.24 J/m² over one that has left the phase, in r²SCAN+rVV10.", "r²SCAN+rVV10": 113.0}, {"member": "at +1.5% biaxial strain", "note": "The bare film that its change counts from is only metastable, 0.24 J/m² over one that has left the phase, in r²SCAN+rVV10.", "r²SCAN+rVV10": 104.0}, {"member": "at +3% biaxial strain", "note": "The bare film that its change counts from is only metastable, 0.12 J/m² over one that has left the phase, in r²SCAN+rVV10.", "r²SCAN+rVV10": 112.0}, {"member": "with its lattice free", "r²SCAN+rVV10": 118.0}]}, {"quantity": "the energy of the change from the bare film, against free H2O at 0 K, in eV for each pair of charges", "methods_and_checks": ["Single points, in VASP unless another code is named, on r²SCAN+rVV10 structures that the learned potential PET-MAD searched, at 0 K with static nuclei. One-shot HSE06 is HSE06's energy and levels on r²SCAN+rVV10's orbitals, without self-consistency. It hasn't been checked against measurements. A search with twice the effort, from another seed, found a lower form, by over 0.02 J/m², in 3 of 34 films with an ending or moved ions that keep their phase. The largest gain was 0.09 J/m², or 8% of their mean surface energy. The records give the forms so found, but a film with no such start may have missed as much."], "members": [{"member": "at -1.5% biaxial strain", "note": "The bare film that its change counts from is only metastable, 0.17 J/m² over one that has left the phase, in r²SCAN+rVV10.", "r²SCAN+rVV10": -3.707, "r²SCAN": -3.478, "PBEsol": -3.258, "LDA": -3.669, "one-shot HSE06": -3.183, "HSE06": -3.177}, {"member": "at its crystal's own lattice", "note": "The bare film that its change counts from is only metastable, 0.24 J/m² over one that has left the phase, in r²SCAN+rVV10.", "r²SCAN+rVV10": -3.451, "r²SCAN": -3.243, "PBEsol": -2.963, "LDA": -3.314, "one-shot HSE06": -2.894, "HSE06": -2.89}, {"member": "at +1.5% biaxial strain", "note": "The bare film that its change counts from is only metastable, 0.24 J/m² over one that has left the phase, in r²SCAN+rVV10.", "r²SCAN+rVV10": -3.051, "r²SCAN": -2.941, "PBEsol": -2.686, "LDA": -2.962, "one-shot HSE06": -2.757, "HSE06": -2.759}, {"member": "at +3% biaxial strain", "note": "The bare film that its change counts from is only metastable, 0.12 J/m² over one that has left the phase, in r²SCAN+rVV10.", "r²SCAN+rVV10": -2.421, "r²SCAN": -2.317, "PBEsol": -2.038, "LDA": -2.189, "one-shot HSE06": -2.031, "HSE06": -2.033}], "agreement": {"margin": 0.03, "all methods": {"on_each_member's_sign": {"agree": 4, "disagree": 0}, "on_each_pair's_order": {"agree": 6, "disagree": 0}}, "r²SCAN against r²SCAN+rVV10": {"on_each_member's_sign": {"agree": 4, "disagree": 0}, "on_each_pair's_order": {"agree": 6, "disagree": 0}, "mean_difference": 0.163, "mean_absolute_difference_as_percent_of_the_mean_size": 5.2, "mean_absolute_difference_in_changes_between_members_as_percent_of_their_mean_size": 11.1}, "PBEsol against r²SCAN+rVV10": {"on_each_member's_sign": {"agree": 4, "disagree": 0}, "on_each_pair's_order": {"agree": 6, "disagree": 0}, "mean_difference": 0.421, "mean_absolute_difference_as_percent_of_the_mean_size": 13.3, "mean_absolute_difference_in_changes_between_members_as_percent_of_their_mean_size": 10.2}, "LDA against r²SCAN+rVV10": {"on_each_member's_sign": {"agree": 4, "disagree": 0}, "on_each_pair's_order": {"agree": 6, "disagree": 0}, "mean_difference": 0.124, "mean_absolute_difference_as_percent_of_the_mean_size": 3.9, "mean_absolute_difference_in_changes_between_members_as_percent_of_their_mean_size": 14.8}, "one-shot HSE06 against r²SCAN+rVV10": {"on_each_member's_sign": {"agree": 4, "disagree": 0}, "on_each_pair's_order": {"agree": 6, "disagree": 0}, "mean_difference": 0.441, "mean_absolute_difference_as_percent_of_the_mean_size": 14.0, "mean_absolute_difference_in_changes_between_members_as_percent_of_their_mean_size": 21.7}, "HSE06 against r²SCAN+rVV10": {"on_each_member's_sign": {"agree": 4, "disagree": 0}, "on_each_pair's_order": {"agree": 6, "disagree": 0}, "mean_difference": 0.443, "mean_absolute_difference_as_percent_of_the_mean_size": 14.0, "mean_absolute_difference_in_changes_between_members_as_percent_of_their_mean_size": 22.3}}}]}